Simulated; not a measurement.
{"formula": "BaZn2As2", "space_group": "Pnma", "property": "surface energy and band edges", "of": {"face": "(1 0 0)", "termination": "half a plane of Ba, with As at 0.98 Å, Zn at 1.48 Å, Zn at 2.00 Å, As at 2.27 Å, As at 2.69 Å, Zn at 2.96 Å, Zn at 3.47 Å, As at 3.98 Å, 2 Ba at 4.99 Å and As at 5.99 Å beneath it as cut"}, "method": {"name": "r²SCAN on a slab, with HSE06 for the band edges that are marked so", "program": "dft", "known_error": "In our tests on ten faces, ionisation energies were on average 0.4 eV off in HSE06 and 0.8 in r²SCAN, and up to 1.1 and 1.7 too low (MgO), and seven faces' affinities 0.3 and 0.4 eV off on average, and up to 0.9 and 1.2; the surface energy is untested."}, "notes": ["The cut leaves half of one plane on each side, and a face that ends in a whole plane can have very different values.", "The cut breaks 13.0 Ba–As (3.28 to 3.48 Å) and 4.3 Zn–As (2.52 Å) bonds per nm², for the two new faces together.", "The slab is bare and stoichiometric. A learned potential (PET-OMat) chose its cut and starting positions, from which r²SCAN relaxed it, with its middle held. A reconstruction may have been missed."], "caution": "The crystal's structure or ground state is in some doubt; see the notes after the results.", "structure": {"cell": {"a": 10.032, "b": 4.246, "c": 10.874}, "sites": [["Ba", "4c", 0.247, 0.25, 0.3262], ["Zn", "4c", 0.048, 0.25, 0.6172], ["Zn", "4c", 0.099, 0.25, 0.0505], ["As", "4c", 0.3504, 0.25, 0.0399], ["As", "4c", 0.4788, 0.25, 0.6595]], "relaxed_in": "r²SCAN", "starting_structure": "a measured one from the Crystallography Open Database", "slab": {"atoms": 60, "thickness_A": 30.1, "surface_cell": {"a": 4.25, "b": 10.87, "gamma": 90.0}}}, "values": {"surface_energy_J_per_m2": 0.75, "ionisation_energy_eV": 2.59, "electron_affinity_eV": 2.05, "ionisation_energy_hse06_eV": 2.74, "electron_affinity_hse06_eV": 1.96, "gap_at_face_eV": 0.54, "tensile_surface_stress_averaged_over_directions_N_per_m": 0.1, "outer_atoms_move_out_from_slab_middle_A": {"Ba": -0.43}}, "ground_state": {"method": "r²SCAN", "program": "dft", "energy_above_hull_meV_per_atom": 0, "magnetic_order": "none"}, "notes_on_the_results": {"notes": ["The remaining notes are on the crystal's structure and ground state.", "Learned potentials relaxed some other structures of this formula and put them higher, and DFT didn't calculate them, so one may still be lower.", "At its size, the gap in r²SCAN is typically 20 to 40% too narrow, by our tests, and can be under half the real one."]}, "run_times": {"this_property": ["The learned potential PET-OMat, first guess at the structure, which DFT may not use (20 atoms): 11 s on 4 vCPUs (AMD EPYC).", "The learned potential PET-OMat, screening and relaxations of candidate slabs, 4 runs (at most 128 atoms): from 37 s (1 face) to 6.5 min (12 faces) on 16 vCPUs (AMD EPYC), summing to 11 min.", "r²SCAN relaxation in a fixed cell, 2 runs (20 atoms, 18 k-points, cell with vacuum, 5 steps): 48 to 65 s each on 4 vCPUs.", "r²SCAN single point, 4 runs (20 atoms): from 19 s (84 k-points) to 96 s (468 k-points) on 4 vCPUs, summing to 3.3 min.", "r²SCAN relaxation in a fixed cell, 6 runs (cell with vacuum): from 34 s (40 atoms, 18 k-points, 5 steps) to 2.2 min (60 atoms, 12 k-points, 6 steps) on 16 vCPUs (AMD EPYC), summing to 7.0 min.", "r²SCAN single point, 14 runs: from 17 s (40 atoms, 21 k-points, cell with vacuum) to 18 min (120 atoms, 49 k-points, cell with vacuum) on 16 vCPUs, summing to 37 min.", "r²SCAN single point, 5 runs: from 21 s (20 atoms, 8 k-points, cell with vacuum) to 50 s (40 atoms, 8 k-points, cell with vacuum) on 4 vCPUs (AMD EPYC), summing to 2.7 min.", "r²SCAN single point with band energies, 4 runs (bands at 21 k-points, cell with vacuum): from 44 s (40 atoms, 21 k-points) to 2.9 min (60 atoms, 14 k-points) on 16 vCPUs (AMD EPYC), summing to 7.0 min.", "r²SCAN single point with band energies, 2 runs (20 atoms, bands at 1 k-point): 23 s (32 k-points) and 27 s (63 k-points) on 4 vCPUs (AMD EPYC).", "HSE06 single point (20 atoms, 32 k-points): 18 s on 32 vCPUs (AMD EPYC).", "HSE06 single point, 4 runs (8 k-points, cell with vacuum): from 49 s (20 atoms) to 3.4 min (40 atoms) on 16 vCPUs (AMD EPYC), summing to 7.0 min.", "Together these used 19 vCPU-hours.", "These runs were for 6 cuts of its faces together."]}}